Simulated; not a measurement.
{"formula": "SrAsSe3", "space_group": "P2_1/c", "property": "relaxed structure and formation energy", "method": {"name": "r²SCAN+rVV10", "program": "dft"}, "notes": ["A learned potential took the relaxation's first steps, and DFT finished it. No distortion of lower symmetry was looked for, except any that an order of spins or orbitals brings, so the crystal may be unstable against one.", "The hull is built from a list of measured and predicted phases of these elements, in the same method. Most of those were relaxed by a learned potential and then loosely by DFT, which in a few left the potential's cell as it was.", "A label such as Se1 counts that element's sites, in the structure's order.", "The formation energy is relative to fcc Sr (ferromagnetic in r²SCAN+rVV10, unlike the real metal; the moments lower that metal by about 8 meV per Sr atom), grey As and trigonal Se.", "The gap in r²SCAN+rVV10 is typically 20 to 30% too narrow, by our tests."], "values": {"formation_energy_eV_per_atom": -1.02, "energy_above_hull_meV_per_atom": 13, "cohesive_energy_eV_per_atom": 3.64, "band_gap_eV": 1.8, "gap_is_direct": false, "least_direct_gap_eV": 1.89, "density_g_per_cm3": 4.77, "volume_Å3_per_atom": 27.84, "magnetic_order": "none", "dimensions_of_bonding": 3, "is_polar": false, "nearest_neighbours_Å": {"As–Se": 2.3, "Sr–Se": 3.18}, "neighbours": {"Sr": "8 Se at 3.18 to 3.38 Å", "As": "3 Se (2 at 2.30 and 1 at 2.31 Å) and 1 As at 2.46 Å", "Se1": "1 As at 2.30 Å and 3 Sr (1 at 3.19, 1 at 3.20 and 1 at 3.38 Å)", "Se2": "1 As at 2.31 Å and 3 Sr (1 at 3.30, 1 at 3.33 and 1 at 3.38 Å)", "Se3": "1 As at 2.30 Å and 2 Sr at 3.18 and 3.20 Å"}, "lowest_mixture_of_other_formulas": [{"formula": "As2Se3", "space_group": "P2_1/c", "share_of_atoms": 0.5, "formation_energy_eV_per_atom": -0.137, "structure_is_from": "the Materials Project"}, {"formula": "SrSe", "space_group": "Fm-3m", "share_of_atoms": 0.4, "formation_energy_eV_per_atom": -2.388, "structure_is_from": "the Materials Project"}, {"formula": "Se", "share_of_atoms": 0.1}], "energy_above_that_mixture_meV_per_atom": 4}, "structure": {"cell": {"a": 7.15, "b": 7.925, "c": 11.93, "beta": 124.54}, "sites": [["Sr", "4e", 0.2142, 0.1125, 0.2521], ["As", "4e", 0.1375, 0.6118, 0.07], ["Se", "4e", 0.1046, 0.1867, 0.9411], ["Se", "4e", 0.2872, 0.7081, 0.9533], ["Se", "4e", 0.3939, 0.0107, 0.7782]], "relaxed_in": "r²SCAN+rVV10", "before_relaxation": {"source": "a calculated one from the Alexandria database", "space_group": "P2_1/c", "cell": {"a": 7.313, "b": 8.012, "c": 12.071, "beta": 124.67}, "sites": [["Sr", "4e", 0.2186, 0.1132, 0.2527], ["As", "4e", 0.1375, 0.6124, 0.0709], ["Se", "4e", 0.1026, 0.1861, 0.9389], ["Se", "4e", 0.2838, 0.7116, 0.9532], ["Se", "4e", 0.3963, 0.0098, 0.7801]]}}, "notes_on_the_results": {"notes": ["Through its 8 Se, Sr shares edges with 4 Sr and 2 As, and corners with 6 Sr and 4 As. Through its 3 Se, As shares edges with 2 Sr, and corners with 4 Sr.", "The crystal lies 13 meV per atom above another structure of this formula, one built by analogy with a form of SrSbSe₃, in space group P2_12_12_1. That structure has a formation energy of −1.033 eV per atom and 26.3 Å³ per atom, and is listed with 80 atoms in its primitive cell. On its own mesh of k-points, that structure's gap is 1.3 eV in r²SCAN+rVV10.", "The relaxed crystal is itself among the listed phases, one built by analogy with a form of SrPSe₃.", "No moments survive from a start with parallel spins.", "The band gap is indirect, from a point near k = (0.35, 0.03, −0.26) to the zone-boundary point k = (0.5, 0, 0). At their nearest, the two edges' k-points lie 0.29 Å⁻¹ apart. The least direct gap lies at the zone-boundary point k = (0.5, 0, 0). Here k is in the reciprocal axes of the conventional cell."], "on_the_method": {"known_error": "On compounds with a large volume per atom in our tests, it missed measured formation enthalpies by 0.06 eV per atom and volumes by 1.7% on average. Its competing phases and elements may have used any of our builds. Put on one zero, their energies agreed within 0.13 meV per atom in nine of ten, but about one magnetic run in fifty ended in another state."}}, "run_times": {"relaxation_and_ground_state": ["The learned potential PET-MAD, first guess at the structure, which DFT may not use (20 atoms): 15 s on 4 vCPUs (AMD EPYC).", "r²SCAN+rVV10 single point, 2 runs (20 atoms): 13 s (24 k-points, spin-polarised) and 15 s (72 k-points) on 16 vCPUs (AMD EPYC).", "r²SCAN+rVV10 relaxation (20 atoms, 24 k-points, 6 steps): 17 s on 16 vCPUs (AMD EPYC).", "r²SCAN+rVV10 single point with band energies, 3 runs (20 atoms, 24 k-points): from 15 s (bands at 30 k-points) to 27 s (bands at 55 k-points) on 16 vCPUs (AMD EPYC), summing to 63 s.", "Together these used 30 vCPU-minutes."]}}